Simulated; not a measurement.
{"formula": "Cd(SeH)Br", "space_group": "C2/m", "property": "relaxed structure and formation energy", "method": {"name": "r²SCAN+rVV10", "program": "dft", "known_error": "On molecular and organic crystals with hydrogen in our tests, none with a Hubbard U, it put 14 formation energies 0.1 eV per atom below their measured enthalpies, and made volumes 5% too small, on average. Its competing phases and elements may have used any of our builds. Put on one zero, their energies agreed within 0.13 meV per atom in nine of ten, but about one magnetic run in fifty ended in another state."}, "notes": ["The hull is built from a list of measured and predicted phases of these elements, in the same method. Most of those were relaxed by a learned potential and then loosely by DFT, which in a few left the potential's cell as it was.", "The formation energy leaves out zero-point energy, which matters with so much hydrogen.", "Our list of phases has no other structure of this formula, so none was compared.", "The gap in r²SCAN+rVV10 is typically 20 to 30% too narrow, by our tests."], "caution": "Some of these results are doubtful; see the notes after them.", "values": {"formation_energy_eV_per_atom": -0.539, "energy_above_hull_meV_per_atom": 40, "cohesive_energy_eV_per_atom": 2.5, "band_gap_eV": 2.52, "gap_is_direct": false, "least_direct_gap_eV": 2.75, "density_g_per_cm3": 4.34, "volume_Å3_per_atom": 26.07, "magnetic_order": "none", "dimensions_of_bonding": 1, "is_polar": false, "nearest_neighbours_Å": {"H–Se": 1.47, "Cd–Br": 2.61}, "neighbours": {"Cd": "2 Br at 2.61 and 2.75 Å and 2 Se at 2.63 Å [CdBr₂Se₂, with angles of 93, 102, 106 and 123°]", "H": "1 Se at 1.47 Å, facing 2 Se at 3.12 Å (Se–H···Se 121°, beyond van der Waals contact)", "Se": "1 H at 1.47 Å and 2 Cd at 2.63 Å (Cd–Se–Cd 106°)", "Br": "2 Cd at 2.61 and 2.75 Å (87° apart)"}, "shortest_distances_of_other_pairs_Å": {"Cd–Cd": 3.7}, "lowest_mixture_of_other_formulas": [{"formula": "CdBr2", "space_group": "P6_3mc", "share_of_atoms": 0.375, "formation_energy_eV_per_atom": -1.048, "structure_is_from": "the Materials Project"}, {"formula": "H2Se", "space_group": "Pbcm", "share_of_atoms": 0.375, "formation_energy_eV_per_atom": -0.012, "structure_is_by_analogy": true}, {"formula": "CdSe", "space_group": "P6_3mc", "share_of_atoms": 0.25, "formation_energy_eV_per_atom": -0.726, "structure_is_from": "the Materials Project"}], "energy_above_that_mixture_meV_per_atom": 40}, "structure": {"cell": {"a": 11.95, "b": 4.208, "c": 10.206, "beta": 125.62}, "sites": [["Cd", "4i", 0.1803, 0, 0.1818], ["H", "4i", 0.3052, 0, 0.5982], ["Se", "4i", 0.2006, 0, 0.6314], ["Br", "4i", 0.0747, 0, 0.8742]], "relaxed_in": "r²SCAN+rVV10", "before_relaxation": {"source": "a calculated one, made by putting other elements into a structure from the Materials Project or the Crystallography Open Database and relaxing it with the learned potential PET-OMat", "space_group": "C2/m", "cell": {"a": 13.748, "b": 4.354, "c": 8.777, "beta": 97.22}, "sites": [["Cd", "4i", 0.0902, 0, 0.1746], ["H", "4i", 0.4143, 0, 0.5741], ["Se", "4i", 0.3357, 0, 0.6758], ["Br", "4i", 0.1088, 0, 0.8729]]}}, "notes_on_the_results": {"notes": ["DFT reaches this structure both by itself and after a learned potential has taken the relaxation's first steps. No distortion of lower symmetry was looked for, except any that an order of spins or orbitals brings, so the crystal may be unstable against one.", "In a separate calculation of its elastic constants at 0 K, a strain lowered the structure's energy, so it came out mechanically unstable. These values are for it undistorted.", "The crystal's relaxation moved far from the starting structure.", "Through its 2 Se and 2 Br, Cd shares an edge with 1 Cd, and corners with 2 Cd (Cd–Se–Cd 106°).", "The strongest bonds, judged by their lengths, form chains, and the shortest contact between those is H–H at 2.67 Å. Between atoms other than H it is Se–Br at 3.57 Å.", "The formation energy is relative to hcp Cd, H₂ molecules, trigonal Se and solid Br₂.", "No moments survive from a start with parallel spins.", "The band gap is indirect, from the zone-boundary point k = (1, 0, −0.5) to Γ. The least direct gap lies at Γ. Here k is in the reciprocal axes of the conventional cell."]}, "run_times": {"relaxation_and_ground_state": ["The learned potential PET-MAD, first guess at the structure, which DFT may not use (8 atoms): 12 s on 4 vCPUs (Intel Xeon).", "r²SCAN+rVV10 single point, 2 runs (8 atoms, spin-polarised): 13 s (36 k-points) and 18 s (48 k-points) on 4 vCPUs (Intel Xeon).", "r²SCAN+rVV10 relaxation, 6 runs (8 atoms): from 11 s (48 k-points, 2 steps) to 65 s (48 k-points, 17 steps) on 4 vCPUs (Intel Xeon), summing to 2.8 min.", "r²SCAN+rVV10 relaxation (8 atoms, 200 k-points, 3 steps): 6 s on 16 vCPUs (AMD EPYC).", "r²SCAN+rVV10 single point with band energies, 2 runs (8 atoms, 48 k-points): 12 s (bands at 10 k-points) and 15 s (bands at 74 k-points) on 4 vCPUs (Intel Xeon).", "Together these used 17 vCPU-minutes."]}}